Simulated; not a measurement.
{"formula": "Rb3BaBi(P2O7)2", "space_group": "P2_1", "property": "electric field gradients and quadrupole couplings", "method": {"name": "r²SCAN", "program": "dft", "known_error": "In our tests on 74 crystals, 83 quadrupole couplings of various elements lay typically 10% from the measured ones, and within 25% four times in five, though small ones can be far off."}, "notes": ["The gradients are for atoms at rest. Vzz is the tensor's principal value of largest size. A coupling is the size of eQVzz/h, for the isotope's tabulated quadrupole moment Q (Stone, IAEA, INDC(NDS)-0833, 2021, and for Bi arXiv:2503.19488). A site's number counts its element's sites in the structure's order. The gradients are calculated with harder PAW data than usual, which can change the gradients at elements other than Bi by about a tenth.", "Spin–orbit coupling is left out, which can move the gradients at and beside Bi. In our tests it moved some heavy elements' by next to nothing, and Bi's in Bi₂Se₃ by over half.", "The remaining notes are on the crystal's structure and ground state.", "With spin–orbit coupling a gap in r²SCAN is usually too narrow, so it needn't be nearer the real one than the gap without."], "caution": "Some of these results are doubtful; see the notes after them.", "values": {"sites": {"Rb1": {"Vzz_1e21_V_per_m2": -3.89, "asymmetry": 0.53, "isotope": "87Rb", "quadrupole_coupling_size_MHz": 12.6, "highest_NQR_line_MHz": 6.56}, "Rb2": {"Vzz_1e21_V_per_m2": -4.78, "asymmetry": 0.29, "isotope": "87Rb", "quadrupole_coupling_size_MHz": 15.4, "highest_NQR_line_MHz": 7.83}, "Rb3": {"Vzz_1e21_V_per_m2": -2.32, "asymmetry": 0.6, "isotope": "87Rb", "quadrupole_coupling_size_MHz": 7.5, "highest_NQR_line_MHz": 3.97}, "Ba": {"Vzz_1e21_V_per_m2": -8.82, "asymmetry": 0.97, "isotope": "137Ba", "quadrupole_coupling_size_MHz": 50.3, "highest_NQR_line_MHz": 28.9}, "Bi": {"Vzz_1e21_V_per_m2": -15.0, "asymmetry": 0.63, "Vzz_axis": "at 32° to its shortest bond (to O)", "isotope": "209Bi", "quadrupole_coupling_size_MHz": 153, "highest_NQR_line_MHz": 24.6}, "P1": {"Vzz_1e21_V_per_m2": 7.89, "asymmetry": 0.59}, "P2": {"Vzz_1e21_V_per_m2": 6.39, "asymmetry": 0.58}, "P3": {"Vzz_1e21_V_per_m2": 5.46, "asymmetry": 0.37}, "P4": {"Vzz_1e21_V_per_m2": 6.69, "asymmetry": 0.35}, "O1": {"Vzz_1e21_V_per_m2": 7.45, "asymmetry": 0.12, "isotope": "17O", "quadrupole_coupling_size_MHz": 4.61, "highest_NQR_line_MHz": 1.38}, "O2": {"Vzz_1e21_V_per_m2": 7.58, "asymmetry": 0.1, "isotope": "17O", "quadrupole_coupling_size_MHz": 4.69, "highest_NQR_line_MHz": 1.41}, "O3": {"Vzz_1e21_V_per_m2": 7.61, "asymmetry": 0.14, "isotope": "17O", "quadrupole_coupling_size_MHz": 4.71, "highest_NQR_line_MHz": 1.41}, "O4": {"Vzz_1e21_V_per_m2": 12.3, "asymmetry": 0.5, "isotope": "17O", "quadrupole_coupling_size_MHz": 7.64, "highest_NQR_line_MHz": 2.19}, "O5": {"Vzz_1e21_V_per_m2": 8.64, "asymmetry": 0.33, "isotope": "17O", "quadrupole_coupling_size_MHz": 5.35, "highest_NQR_line_MHz": 1.57}, "O6": {"Vzz_1e21_V_per_m2": 7.64, "asymmetry": 0.59, "isotope": "17O", "quadrupole_coupling_size_MHz": 4.73, "highest_NQR_line_MHz": 1.34}, "O7": {"Vzz_1e21_V_per_m2": 12.3, "asymmetry": 0.52, "isotope": "17O", "quadrupole_coupling_size_MHz": 7.61, "highest_NQR_line_MHz": 2.18}, "O8": {"Vzz_1e21_V_per_m2": 7.42, "asymmetry": 0.15, "isotope": "17O", "quadrupole_coupling_size_MHz": 4.59, "highest_NQR_line_MHz": 1.37}, "O9": {"Vzz_1e21_V_per_m2": 7.63, "asymmetry": 0.05, "isotope": "17O", "quadrupole_coupling_size_MHz": 4.72, "highest_NQR_line_MHz": 1.42}, "O10": {"Vzz_1e21_V_per_m2": 7.84, "asymmetry": 0.12, "isotope": "17O", "quadrupole_coupling_size_MHz": 4.85, "highest_NQR_line_MHz": 1.45}, "O11": {"Vzz_1e21_V_per_m2": 7.65, "asymmetry": 0.14, "isotope": "17O", "quadrupole_coupling_size_MHz": 4.74, "highest_NQR_line_MHz": 1.42}, "O12": {"Vzz_1e21_V_per_m2": 9.31, "asymmetry": 0.4, "isotope": "17O", "quadrupole_coupling_size_MHz": 5.76, "highest_NQR_line_MHz": 1.68}, "O13": {"Vzz_1e21_V_per_m2": 7.98, "asymmetry": 0.29, "isotope": "17O", "quadrupole_coupling_size_MHz": 4.94, "highest_NQR_line_MHz": 1.46}, "O14": {"Vzz_1e21_V_per_m2": 8.69, "asymmetry": 0.38, "isotope": "17O", "quadrupole_coupling_size_MHz": 5.38, "highest_NQR_line_MHz": 1.57}}}, "structure": {"cell": {"a": 8.928, "b": 9.922, "c": 9.114, "beta": 106.67}, "sites": [["Rb", "2a", 0.0164, 0, 0.2389], ["Rb", "2a", 0.1852, 0.052, 0.7967], ["Rb", "2a", 0.3219, 0.661, 0.1907], ["Ba", "2a", 0.2552, 0.3268, 0.4782], ["Bi", "2a", 0.5014, 0.6379, 0.7731], ["P", "2a", 0.1265, 0.3092, 0.0889], ["P", "2a", 0.178, 0.7068, 0.5615], ["P", "2a", 0.368, 0.3694, 0.9334], ["P", "2a", 0.3807, 0.93, 0.5228], ["O", "2a", -0.0037, 0.7608, 0.0506], ["O", "2a", 0.0036, 0.6903, 0.5092], ["O", "2a", 0.0765, 0.4019, 0.1972], ["O", "2a", 0.2106, 0.8585, 0.507], ["O", "2a", 0.2285, 0.193, 0.1785], ["O", "2a", 0.2466, 0.7062, 0.7381], ["O", "2a", 0.248, 0.4073, 0.0293], ["O", "2a", 0.2721, 0.6087, 0.4948], ["O", "2a", 0.2743, 0.3526, 0.7686], ["O", "2a", 0.3578, 0.0752, 0.5603], ["O", "2a", 0.4175, 0.9098, 0.3714], ["O", "2a", 0.4497, 0.2386, 0.0016], ["O", "2a", 0.484, 0.4855, 0.9608], ["O", "2a", 0.4999, 0.3553, 0.3468]], "relaxed_in": "r²SCAN", "starting_structure": "a measured one from the Crystallography Open Database"}, "ground_state": {"method": "r²SCAN", "program": "dft", "energy_above_hull_meV_per_atom": 0, "magnetic_order": "none"}, "notes_on_the_results": {"notes": ["By Löwdin's projections, Bi's p orbital along the axis of Vzz holds 0.51 electrons, and the two across it 0.46 each on average. These counts move charge from anions to cations, so they compare only between sites with like neighbours, and to about 0.03 electron. In our tests an imbalance of under 0.2 electron followed the gradient poorly.", "Where the asymmetry is near 1, Vzz's sign and axis say little.", "The remaining notes are on the crystal's structure and ground state.", "The ground state's band edges weren't searched for again with spin–orbit coupling, so its gap with that may be too wide.", "Without spin–orbit coupling, a wide gap in r²SCAN of an oxide of Bi is typically within about 10% of the measured edge of absorption."]}, "run_times": {"this_property": ["r²SCAN single point with electric field gradients (46 atoms, 48 k-points, 800 eV cutoff): 1.7 min on 16 vCPUs (AMD EPYC).", "r²SCAN single point (46 atoms, 48 k-points): 92 s on 16 vCPUs (AMD EPYC).", "Together these used 52 vCPU-minutes."]}}